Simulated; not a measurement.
{"formula": "InN", "space_group": "P6_3mc", "property": "a dopant's or impurity's charge states, levels and formation energy", "of": {"defect": "interstitial Cl"}, "series": ["Guests between the atoms in InN (P6_3mc)", "Cl between the atoms in different crystals"], "results": {"r²SCAN": {"method": {"name": "r²SCAN supercell at one k-point, searched from several starting structures in PBEsol, with more supplied afterwards, corrected for its size, and set against HSE06's band edges, with the energies of the states that are stable or nearly so from a larger supercell of 140 atoms at four k-points", "program": "VASP 6.6.1 for the supercells and the alignment of the band edges, and our DFT code for the host's permittivities, gap in HSE06 and competing phases, with our own scripts for the search, the relaxations and the size correction", "known_error": "As it's run here, against 10 measured levels of interstitials (all in Si or Ge), this method was 0.08 eV off on average, or 7% of the gap (18% at worst), where guessing mid-gap is 27% off. Any that it didn't find in the gap (2) count as at its edge. That passed our mark. For impurities of all sorts it missed our pass mark in Ge, since it lacked over a fifth of the levels and it often mistook the change from one guest to another: 29 levels were 24% of the gap off on average, and mostly too high. The tests of the method as it's run here weren't blind: the calculation, and our rules for which values count, were refined after results on those cases had been seen, though nothing was fitted to them. Formation energies were checked only for 8 interstitial 3d metals in Si, and were 0.43 eV (16%) from measured ones on average, and mostly too low.", "formation_energies": "They are VASP's, all lowered by 0.19 eV, which is our DFT code's difference from it on single points at a charge of +3, each with its own elements. That is because VASP's PAW files here are lighter."}, "values": {"host_band_gap_in_HSE06_eV": 0.68, "stable_charges": [3, 2], "further_charges_may_be_stable": true, "transition_levels": [{"charges": "+3/+2", "above_valence_band_eV": null, "below_conduction_band_eV": null}], "formation_energy_with_fermi_level_at_valence_band_top_eV": {"+4": 1.19, "+3": 1.14, "+2": null}, "formation_energy_with_fermi_level_in_mid_gap_eV": 2.16, "growth_for_these_energies": {"chemical_potentials_from_elements_at_0_K_eV": {"Cl": -1.95}, "in_equilibrium_with": ["elemental In", "solid In₇Cl₉ from the Materials Project"]}, "unpaired_electrons": {"+3": 2}}, "bader_charges": {"method": "Bader's partition of r²SCAN's density in our DFT code, on VASP's structures and spins, in units of e. They are usually much smaller than formal charges.", "by_the_cell's_charge": {"+3": {"guest": -0.66, "nearest_neighbours": [{"element": "In", "count": 4, "mean_charge": 1.56, "in_the_perfect_crystal": 1.55}, {"element": "N", "count": 1, "mean_charge": -0.64, "in_the_perfect_crystal": -1.55}]}}}, "second_code": {"method": "Our DFT code repeated the stable states in r²SCAN as single points on VASP's structures and spins, with its own PAW files and its own energies of the elements. It then searched each for a lower electronic state, with the spin free and the atoms held. The structures, the band edges, any change in a larger supercell and any hydrogen-like estimate are taken from the first calculation, so those aren't checked.", "formation_energy_from_the_elements_in_mid_gap": {"dft_eV": 0.21, "difference_as_percent": -48.1}, "search_by_charge": {"+3": "It found no state more than 0.05 eV lower."}}}, "HSE06": {"method": {"name": "HSE06 supercell at one k-point, with the atoms relaxed from where r²SCAN left them after a search in PBEsol, and from the structures that were supplied afterwards, and corrected for its size, with r²SCAN's changes of energy in a larger supercell of 140 atoms at four k-points", "program": "Our DFT code, after the semilocal runs in VASP 6.6.1, with our own scripts for the search, the relaxations and the size correction", "known_error": "As it's run here, against 9 measured levels of interstitials (all in Si or Ge), this method was 0.13 eV off on average, or 12% of the gap (28% at worst), where guessing mid-gap is 26% off. Any that it didn't find in the gap (2) count as at its edge. That missed our pass mark, since it lacked over a fifth of the levels. It gave no value for 1 more. For impurities of all sorts it missed our pass mark in Ge, since it lacked over a fifth of the levels and it often mistook the change from one guest to another: 30 levels were 24% of the gap off on average, and mostly too high. The tests of the method as it's run here weren't blind: the calculation, and our rules for which values count, were refined after results on those cases had been seen, though nothing was fitted to them."}, "values": {"host_band_gap_eV": 0.68, "stable_charges": null, "transition_levels": [{"charges": "+4/+3", "above_valence_band_eV": 0.04, "below_conduction_band_eV": 0.64}, {"charges": "+3/+2", "above_valence_band_eV": null, "below_conduction_band_eV": null}, {"charges": "+2/+1", "above_valence_band_eV": null, "below_conduction_band_eV": null}, {"charges": "+1/0", "above_valence_band_eV": null, "below_conduction_band_eV": null}]}}, "DD-RSH-CAM": {"method": {"name": "DD-RSH-CAM supercell at one k-point, with the atoms relaxed from where r²SCAN left them after a search in PBEsol, and from the structures that were supplied afterwards, and corrected for its size, with r²SCAN's changes of energy in a larger supercell of 140 atoms at four k-points", "program": "Our DFT code, after the semilocal runs in VASP 6.6.1, with our own scripts for the search, the relaxations and the size correction", "known_error": "As it's run here, against 9 measured levels of interstitials (all in Si or Ge), this method was 0.23 eV off on average, or 20% of the gap (54% at worst), and mostly too high, where guessing mid-gap is 26% off. Any that it didn't find in the gap (2) count as at its edge. That missed our pass mark, since it lacked over a fifth of the levels. It gave no value for 1 more. For impurities of all sorts it missed our pass mark in Ge, since it lacked over a fifth of the levels and it often mistook the change from one guest to another: 30 levels were 23% of the gap off on average, and mostly too high. The tests of the method as it's run here weren't blind: the calculation, and our rules for which values count, were refined after results on those cases had been seen, though nothing was fitted to them."}, "values": {"host_band_gap_eV": 0.68, "stable_charges": null, "transition_levels": [{"charges": "+4/+3", "above_valence_band_eV": 0.23, "below_conduction_band_eV": 0.45}, {"charges": "+3/+2", "above_valence_band_eV": null, "below_conduction_band_eV": null}, {"charges": "+2/+1", "above_valence_band_eV": null, "below_conduction_band_eV": null}, {"charges": "+1/0", "above_valence_band_eV": null, "below_conduction_band_eV": null}]}}}, "formation_energy_from_the_elements_in_mid_gap": {"about": "The guest comes from its element at 0 K, and any atom that it replaces returns to its own, so no compound limits their chemical potentials. The Fermi level is in the middle of HSE06's gap, and each method has its own lowest charge there. The elements have r²SCAN's structures and magnetic orders in each method, but for weak moments and moves worth under 0.05 eV, and any change that r²SCAN found in a larger supercell is added in each, unless the notes on HSE06 say otherwise. Unless it's noted otherwise, the r²SCAN and rev-vdW-DF2 values are VASP's, shifted by our DFT code's difference from it on single points in r²SCAN. The HSE06 value comes from the same code and supercells as its levels, with no dispersion forces. The rev-vdW-DF2 value comes from single points in VASP on r²SCAN's structures and spins, at each charge within 0.5 eV of the lowest in r²SCAN. HSE06's and rev-vdW-DF2's formation energies haven't been checked against measurements.", "r²SCAN": {"program": "VASP, shifted towards our DFT code", "charge": 3, "energy_eV": 0.21}, "HSE06": {"no_value": "It isn't settled in this method."}, "rev-vdW-DF2": {"program": "VASP, shifted towards our DFT code", "charge": 3, "energy_eV": 0.56}, "agreement": {"on_the_sign": "they agree", "spread_eV": 0.35, "spread_as_percent_of_the_mean_size": 91}}, "explaining_quantities": {"about": "These are for the first supercell, and the charges that came out stable, except those whose energy is only an estimate. Each functional relaxes from the last one's structure, and stops once it's predicted to gain under 8 meV more (16 in r²SCAN, after its first step), so distances may be a few hundredths of an Å off its own minimum, or still the last one's. One k-point can split bonds that should be equal, by as much as 6% for a soft centre in a narrow gap, and so a splitting of that size doesn't show a real distortion. A guest's move off its site may be false too. Orbitals are Kohn–Sham ones at the supercell's one k-point, which misses the band edges, and count from that functional's own valence-band top with no correction for the cell's charge, so they aren't transition levels. The nearest atoms needn't all be bonded.", "host_band_edges_on_r²SCAN's_structure_with_the_mean_potentials_aligned": {"r²SCAN": {"valence_band_top_eV": 0.0, "conduction_band_bottom_eV": 0.08}, "HSE06": {"valence_band_top_eV": -0.49, "conduction_band_bottom_eV": 0.19}}, "host_static_permittivity_in_HSE06_principal_values": [12.0, 12.0, 13.5], "r²SCAN": {"moments_and_shares": "within VASP's atomic spheres", "by_charge": {"+3": {"no_atom_moved_in_this_functional": true, "nearest_atoms_Å": {"In": [2.56, 2.57, 2.58, 2.62], "N": [3.03]}, "largest_move_of_a_host_atom_Å": 2.79, "the_cell's_moment_μB": 2, "moment_on_the_guest_μB": 0.0, "highest_filled_orbital": {"eV": 0.0, "percent_on_the_guest": 0}, "lowest_empty_orbital": {"eV": 1.29, "percent_on_the_guest": 0}}}}, "HSE06": {"moments_and_shares": "Hirshfeld's and Voronoi's, in our DFT code", "by_charge": {"+4": {"is_settled": false, "nearest_atoms_Å": {"In": [2.55, 2.56, 2.56, 2.64], "N": [2.89]}, "largest_move_of_a_host_atom_Å": 2.77, "the_cell's_moment_μB": 1, "moment_on_the_guest_μB": 0.0, "highest_filled_orbital": {"eV": -0.06, "percent_on_the_guest": 0}, "lowest_empty_orbital": {"eV": 1.89, "percent_on_the_guest": 1}}, "+3": {"is_settled": false, "nearest_atoms_Å": {"In": [2.55, 2.57, 2.58, 2.62], "N": [3.03]}, "largest_move_of_a_host_atom_Å": 2.8, "the_cell's_moment_μB": 2, "moment_on_the_guest_μB": 0.01, "highest_filled_orbital": {"eV": -0.12, "percent_on_the_guest": 0}, "lowest_empty_orbital": {"eV": 1.91, "percent_on_the_guest": 1}}}}, "DD-RSH-CAM": {"moments_and_shares": "Hirshfeld's and Voronoi's, in our DFT code", "by_charge": {"+4": {"is_settled": false, "nearest_atoms_Å": {"In": [2.55, 2.55, 2.56, 2.65], "N": [2.89]}, "largest_move_of_a_host_atom_Å": 2.77, "the_cell's_moment_μB": 1, "moment_on_the_guest_μB": 0.0, "highest_filled_orbital": {"eV": -0.13, "percent_on_the_guest": 0}, "lowest_empty_orbital": {"eV": 2.06, "percent_on_the_guest": 1}}, "+3": {"is_settled": false, "nearest_atoms_Å": {"In": [2.55, 2.57, 2.58, 2.61], "N": [3.03]}, "largest_move_of_a_host_atom_Å": 2.83, "the_cell's_moment_μB": 2, "moment_on_the_guest_μB": 0.01, "highest_filled_orbital": {"eV": -0.18, "percent_on_the_guest": 0}, "lowest_empty_orbital": {"eV": 2.07, "percent_on_the_guest": 1}}}}}, "structure": {"host": {"relaxed_in": "r²SCAN", "relaxed_by": "our DFT code", "cell": {"a": 3.547, "c": 5.722}, "sites": [["In", "2b", "1/3", "2/3", 0], ["N", "2b", "1/3", "2/3", 0.3794]], "starting_structure": "a measured one from the Crystallography Open Database"}, "defect_in_r²SCAN": {"supercell_vectors_Å": [[10.642, 0.0, 0.0], [5.321, 9.217, 0.0], [0.0, 0.0, 11.444]], "the_16_nearest_atoms_from_the_guest_by_charge_Å": {"+3": [["In", -2.16, 1.27, 0.52], ["In", -0.13, -2.35, 1.02], ["In", 1.97, 1.31, 1.02], ["In", -0.17, 0.1, -2.61], ["N", -1.44, 0.85, 2.53], ["N", 1.65, 1.14, -2.77], ["N", -0.16, -2.0, -2.77], ["N", 1.66, -3.0, 0.16], ["N", 3.44, 0.08, 0.16], ["N", -1.93, -2.99, 0.16], ["N", -1.98, 1.15, -2.75], ["N", 1.63, 3.18, 0.16], ["N", 1.7, 1.13, 3.1], ["N", -0.13, -2.04, 3.11], ["N", -3.73, 0.04, 0.08], ["N", -1.89, 3.25, 0.08]]}}}, "notes": {"on all the methods": ["Charges from +4 to −1 were calculated, in a supercell of 72 atoms whose images lie 10.6 Å apart. There, at one mean-value k-point, away from Γ, VASP relaxed 25 defect structures with PBEsol, and then, with r²SCAN, the best at each charge that the defect held. A relaxation stops, often at its first step in the second functional, once it is predicted to gain under 4 meV more in the first or 8 meV in the second (16 after its first step), and that gain is counted. One that runs out of steps may have up to 50 meV left. The size correction (after Kumagai and Oba) uses a static permittivity of 12.0 to 13.5 by axis, from our DFT code's perturbation theory with HSE06. That permittivity may not be converged. Of the structures in PBEsol, 12 began from random places, at a charge of +1. Where PBEsol left other forms near the best there, the lowest few were relaxed in r²SCAN too. Last, two in PBEsol began from the best structure of a nearby charge. That stage found no clearly lower state that is counted. Since the first supercell's size can decide between close structures, one more of them, at a charge of +1, was relaxed in r²SCAN in a larger one too. No clearly lower state came of that. After all that, three more structures were supplied, since other runs of ours suggested a lower state or a further stable charge. At +4 and +2 there were two that we had reached by relaxations, at this charge or others, from a starting structure with the guest in a host atom's place and that atom beside it. At +3 there was one that we had reached by relaxations, at this charge or others, from a structure that our searches by DFT had found for another guest in this crystal. Each was relaxed in r²SCAN in the first supercell and, if it was sound there, in the larger one, which decides. At +4 and +3 it gave the only state that the defect holds by itself in r²SCAN. At +2 it came to no usable end in r²SCAN. This study's search in PBEsol hadn't reached +4, +3 and +2. Each form that we had reached so was also tried in PBEsol at any nearby charge where it seemed promising, and only the best were supplied.", "But for what was supplied, only its likeliest places and some random ones were calculated, so a lower one may have been missed.", "A guest that takes a host atom's site, and leaves that atom between the others, can count as this defect too, but the search often misses such forms. The values aren't compared with those of the two as separate defects, which may cost less.", "Only the nearest neighbours are listed, so longer bonds may be left out.", "Every value leaves out spin–orbit coupling.", "The host was relaxed with its symmetry kept. On a coarser k-mesh that both codes took, VASP's gap with the supercell's PAW files differs from our DFT code's in HSE06 by −0.010 eV (−1.4%), and in DD-RSH-CAM by +0.002 eV (+0.3%).", "DD-RSH-CAM's share of exact exchange comes from the electronic permittivity in HSE06, since r²SCAN nearly closes the gap, and wasn't made self-consistent. Fitted to the screening in the random-phase approximation on r²SCAN's bands, its inverse range is 1.35 Å⁻¹.", "The search can still miss a lower structure. In 91 settled defects of a random sample, twelve further random starting structures at each charge that they held lowered the least energy at some Fermi level by over 0.1 eV in 11, in r²SCAN's first supercell. The median of those falls was 0.4 eV (17% of the gap), and the largest 1.9 eV. Counting unstable charges too, 27 of 424 states fell by over 0.1 eV. This record's values include no such further random structures.", "To scale any error here, 0.1 eV is 15% of this crystal's gap in HSE06. The tests and other runs of ours that the methods' notes cite mostly used earlier builds of the programs."], "on r²SCAN": ["Aligned by the mean electrostatic potential, HSE06's valence-band top lies 0.49 eV below r²SCAN's, and its conduction-band bottom 0.11 eV above r²SCAN's, whose gap is 0.08 eV with the supercell's settings. Unless it is said below, a deep level stays put while those edges move, so its depth changes by that edge's shift.", "With r²SCAN, VASP also relaxed the states that are stable or nearly so in a larger supercell, of 140 atoms whose images lie 13.6 Å apart, and corrected them likewise. That changed their energies by −0.17 eV at +4, −0.25 eV at +3 and −0.06 eV at +1. In that cell they and the perfect crystal were last relaxed with four k-points in place of one, which by itself changed their energies by up to 0.02 eV. The results include those changes, while the structures are the first cell's. Any other charge takes the change of the nearest one that was repeated. Counting from the valence-band top, the first cell alone gave (+4/+3) at 0.03 eV; (+3/+2) not settled; (+2/+1) not settled; (+1/0) not settled. A still larger cell might move the formation energy by up to as much again, either way.", "The level (+3/+2) isn't given: a further electron may well be held like the one before it, but this method can't show how deeply. It isn't known whether the defect can turn negative.", "At a charge of +3, with two unpaired electrons and 76% of the atoms' spin on two N, it has 4 In at 2.56 to 2.62 Å and 1 N at 3.03 Å, and one N atom has moved 2.8 Å away from it, and two N have formed a bond of 1.29 Å.", "By these energies the crystal can't form from N₂ at 1000 K and 1 bar (−1.03 eV for N), so the growth that needs the least of that gas is taken, whether or not it is the best. From its element at 0 K, whatever else that would form, it costs 1.95 eV less.", "These further numbers aren't settled. By r²SCAN's own states, at +4, +3, +1, 0 and −1, (+1/0) lies 2.02 eV inside the conduction band.", "Whether a charge more negative than +2 is stable isn't known, since that turns on an energy that this method can't give.", "These numbers aren't settled, and are only for information. With the Fermi level at the valence-band top, the formation energy came out at 1.77 eV or less at a charge of +2, 2.43 eV or less at +1, 3.10 eV or less at 0 and 7.53 eV at −1. A bound isn't a run's energy, but that of the next charge with a weakly bound carrier added.", "The size correction reaches 2.6 eV in the first supercell, so the energy at a charge of +4 and +3 is less sure.", "The search was cut short on the side of more positive charges, so one that isn't counted may be stable near the valence band.", "The chemical potentials rest on energies at 0 K in r²SCAN, by our DFT code, of the elements, the host and any competing phases, each relaxed within its symmetry and searched for lower magnetic states in small cells. Those phases were picked from lists of known and predicted crystals by earlier calculations and learned potentials' estimates, so one may have been missed. Unmeasured cells that seem to be only the host with a little of the guest weren't counted.", "At a charge of +3 it has in effect taken one N's site in the first supercell, so the atom without a site is the host's."], "on HSE06": ["Our DFT code then relaxed the perfect cell and seven of the defect's structures in HSE06, on the same lattice. The perfect cell's atoms hardly moved. The valence-band top and the gap of 0.68 eV are HSE06's by our DFT code for the crystal's own cell, whose atoms were relaxed likewise, but on a k-mesh and with its symmetry kept. That hardly changed the gap.", "At each structure's end our DFT code searched for a lower electronic state, with the net spin free. The atoms were held in that search, so it can miss a state that is lower only once they have moved. For the states that count it found none more than 0.03 eV lower.", "Last, this hybrid relaxed the defect straight from each supplied structure. At +4, +3 and +2 that gave the state that counts, whose gain on relaxing is from there.", "With r²SCAN, VASP also relaxed the states that are stable or nearly so in a larger supercell, of 140 atoms whose images lie 13.6 Å apart, and corrected them likewise. That changed their energies by −0.17 eV at +4, −0.25 eV at +3 and −0.06 eV at +1. In that cell they and the perfect crystal were last relaxed with four k-points in place of one, which by itself changed their energies by up to 0.02 eV. HSE06 wasn't run in that cell, and its energies at those charges are given the same changes. Any other charge takes the change of the nearest one that was repeated. But the hybrid's state takes −0.16 eV at +2 instead, which is r²SCAN's change for another of its structures or spins.", "As the Fermi level rises through the gap, the defect's charge seems to go from +4 to +3, then +2, then +1, then 0. (+4/+3) lies 0.04 eV above the valence-band top and 0.64 eV below the conduction-band bottom. (+3/+2) isn't settled: at a charge of +2, a further electron may well be held like the one before it, but this method can't show by how much. (+2/+1) isn't settled: at a charge of +2, a further electron may well be held like the one before it, but this method can't show by how much. (+1/0) isn't settled: at a charge of +1, a further electron may well be held like the one before it, but this method can't show by how much. It isn't known whether the defect can turn negative.", "Counting from the valence-band top, the study from r²SCAN's energies, in the same gap, has (+3/+2) not settled; (+2/+1) not settled; (+1/0) not settled. Not all of that study's levels are settled.", "At a charge of +3, with two unpaired electrons and 75% of the atoms' spin on two N, it has 4 In at 2.55 to 2.62 Å and 1 N at 3.03 Å, and one N atom has moved 2.8 Å away from it, and two N have formed a bond of 1.28 Å. At a charge of +4, with one unpaired electron and 72% of the atoms' spin on two N, it has 4 In at 2.55 to 2.64 Å and 1 N at 2.89 Å, and one N atom has moved 2.8 Å away from it, and two N have formed a bond of 1.16 Å.", "The defect's own relaxation in HSE06 gained 0.05 eV at +4, 0.02 eV at +3, 0.01 eV at +2, 0.04 eV at +1, 1.46 eV at 0 and 0.01 eV at −1.", "That near the valence-band top, and at so high a charge, (+4/+3) may not lie in the gap at all, given the error of the correction for the cell's size. The study stops at a charge of +4, though the defect may have more electrons to lose. So a level may be missing where the Fermi level is low.", "These further numbers aren't settled. By HSE06's own states, at +4, +3, +2, +1, 0 and −1, (+3/+2) lies 0.75 eV inside the conduction band, (+2/+1) lies 0.76 eV inside the conduction band and (+1/0) lies 0.77 eV inside the conduction band.", "The search can miss holes that are trapped on separate anions, and the hybrid was given a further start for them only where its notes say so, on one choice of atoms. So a state with several holes may lie lower than any here, by some tenths of an eV or more, which would move or add levels on the valence band's side.", "At a charge of +4 and +3 it has in effect taken one N's site in the first supercell, so the atom without a site is the host's."], "on DD-RSH-CAM": ["Our DFT code then relaxed the perfect cell and seven of the defect's structures in DD-RSH-CAM, on the same lattice. The perfect cell's atoms hardly moved. The valence-band top and the gap of 0.68 eV are DD-RSH-CAM's by our DFT code for the crystal's own cell, whose atoms were relaxed likewise, but on a k-mesh and with its symmetry kept. That hardly changed the gap. DD-RSH-CAM's share of exact exchange falls from 100% at short range to 14% at long range, which is the inverse of the crystal's electronic permittivity, and is half way between at 0.4 Å.", "At each structure's end our DFT code searched for a lower electronic state, with the net spin free. The atoms were held in that search, so it can miss a state that is lower only once they have moved. For the states that count it found none more than 0.03 eV lower.", "Last, this hybrid relaxed the defect straight from each supplied structure. At +4, +3 and +2 that gave the state that counts, whose gain on relaxing is from there.", "With r²SCAN, VASP also relaxed the states that are stable or nearly so in a larger supercell, of 140 atoms whose images lie 13.6 Å apart, and corrected them likewise. That changed their energies by −0.17 eV at +4, −0.25 eV at +3 and −0.06 eV at +1. In that cell they and the perfect crystal were last relaxed with four k-points in place of one, which by itself changed their energies by up to 0.02 eV. DD-RSH-CAM wasn't run in that cell, and its energies at those charges are given the same changes. Any other charge takes the change of the nearest one that was repeated. But the hybrid's state takes −0.16 eV at +2 instead, which is r²SCAN's change for another of its structures or spins.", "As the Fermi level rises through the gap, the defect's charge seems to go from +4 to +3, then +2, then +1, then 0. (+4/+3) lies 0.23 eV above the valence-band top and 0.45 eV below the conduction-band bottom. (+3/+2) isn't settled: at a charge of +2, a further electron may well be held like the one before it, but this method can't show by how much. (+2/+1) isn't settled: at a charge of +2, a further electron may well be held like the one before it, but this method can't show by how much. (+1/0) isn't settled: at a charge of +1, a further electron may well be held like the one before it, but this method can't show by how much. It isn't known whether the defect can turn negative.", "Counting from the valence-band top, the study from r²SCAN's energies, in HSE06's gap of 0.7 eV, has (+3/+2) not settled; (+2/+1) not settled; (+1/0) not settled. Not all of that study's levels are settled.", "At a charge of +3, with two unpaired electrons and 76% of the atoms' spin on two N, it has 4 In at 2.55 to 2.61 Å and 1 N at 3.03 Å, and one N atom has moved 2.8 Å away from it, and two N have formed a bond of 1.27 Å. At a charge of +4, with one unpaired electron and 74% of the atoms' spin on two N, it has 4 In at 2.55 to 2.65 Å and 1 N at 2.89 Å, and one N atom has moved 2.8 Å away from it, and two N have formed a bond of 1.16 Å.", "The defect's own relaxation in DD-RSH-CAM gained 0.07 eV at +4, 0.03 eV at +3, 0.02 eV at +2, 0.04 eV at +1, 1.53 eV at 0 and 0.01 eV at −1.", "That near the valence-band top, and at so high a charge, (+4/+3) may not lie in the gap at all, given the error of the correction for the cell's size. The study stops at a charge of +4, though the defect may have more electrons to lose. So a level may be missing where the Fermi level is low.", "These further numbers aren't settled. By DD-RSH-CAM's own states, at +4, +3, +2, +1, 0 and −1, (+1/0) lies 0.86 eV inside the conduction band, (+2/+1) lies 1.02 eV inside the conduction band and (+3/+2) lies 1.03 eV inside the conduction band.", "The search can miss holes that are trapped on separate anions, and the hybrid was given a further start for them only where its notes say so, on one choice of atoms. So a state with several holes may lie lower than any here, by some tenths of an eV or more, which would move or add levels on the valence band's side.", "At a charge of +4 and +3 it has in effect taken one N's site in the first supercell, so the atom without a site is the host's."]}, "run_times": ["HSE06 single point, with a search for lower states, in our DFT code (72 atoms): 283 s on 8 vCPUs (AMD EPYC).", "HSE06 relaxation, with a search for lower states, in our DFT code, 6 runs (72 to 73 atoms): 118 to 3,123 s each on 8 vCPUs (AMD EPYC, Intel Xeon).", "HSE06 band edges of the host in our DFT code (4 atoms): 7 s on 16 vCPUs (AMD EPYC).", "HSE06 relaxation of the host's own cell in our DFT code (4 atoms): 11 s on 8 vCPUs (AMD EPYC).", "DD-RSH-CAM single point, with a search for lower states, in our DFT code (72 atoms): 389 s on 8 vCPUs (AMD EPYC).", "DD-RSH-CAM relaxation, with a search for lower states, in our DFT code, 6 runs (72 to 73 atoms): 257 to 6,585 s each on 8 vCPUs (AMD EPYC, Intel Xeon).", "DD-RSH-CAM band edges of the host in our DFT code, 2 runs (4 atoms): 10 to 19 s each on 16 vCPUs (AMD EPYC, Intel Xeon).", "DD-RSH-CAM relaxation of the host's own cell in our DFT code (4 atoms): 12 s on 8 vCPUs (AMD EPYC).", "HSE06 relaxation, with a search for lower states, in our DFT code, 3 runs (73 atoms): 22 to 28 s each on one H100.", "DD-RSH-CAM relaxation, with a search for lower states, in our DFT code, 3 runs (73 atoms): 28 to 40 s each on one H100.", "HSE06 single point of a reference in our DFT code (2 atoms): 6 s on 8 vCPUs (AMD EPYC).", "r²SCAN single point, with a search for lower states, in our DFT code, 2 runs (72 to 73 atoms): 39 to 156 s each on 8 vCPUs (AMD EPYC, Intel Xeon).", "r²SCAN single point of a reference in our DFT code (2 atoms): 5 s on 8 vCPUs (AMD EPYC)."]}